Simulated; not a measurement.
{"formula": "ZnNi2AsO6", "space_group": "P1", "property": "piezoelectric response", "method": {"name": "r²SCAN+U (U = 2.4 eV on Ni), from the Berry phases and stresses of strained cells, the Born charges and the vibrations at Γ, at 0 K, with those charges from Berry phases, and with the electronic permittivity in HSE06, in its magnetic order", "program": "dft", "known_error": "In our tests of r²SCAN on three crystals like wurtzite, d₃₃ was 2 to 20% from the measured one, and a soft crystal's coefficients, or those whose electrons' and atoms' parts largely cancel, can be much further off; none of those tests was on a magnet."}, "notes": ["Perturbation theory here doesn't take r²SCAN with spin, so the electronic permittivity, on which k² and g rest in part, is HSE06's. In our tests HSE06's electronic permittivity was 5% below the measured one in MnO, and 7 to 25% below PBEsol+U's in four oxides.", "The coefficients are the independent ones of one domain, in Voigt's notation, with x along a and y in the plane of a and b. e is for a held strain, and d for a free crystal. Both change sign in the inverted crystal.", "The remaining notes are on the crystal's structure and ground state.", "In our tests on oxides of divalent Mn or Ni, the gap in r²SCAN with a U was mostly too narrow, by up to 1.8 eV.", "r²SCAN+U can choose the wrong magnetic order, or give one to a crystal that really has none."], "structure": {"cell": {"a": 4.888, "b": 4.946, "c": 5.302, "alpha": 116.77, "beta": 90.06, "gamma": 118.56}, "sites": [["Zn", "1a", 0, 0, 0], ["Ni", "1a", 0.213, 0.4283, 0.6292], ["Ni", "1a", 0.7256, 0.4585, 0.1721], ["As", "1a", 0.5263, 0.0507, 0.5714], ["O", "1a", 0.1585, 0.6006, 0.3846], ["O", "1a", 0.3258, 0.2523, 0.8356], ["O", "1a", 0.422, 0.2279, 0.3734], ["O", "1a", 0.6029, 0.9461, 0.845], ["O", "1a", 0.7815, 0.9437, 0.3626], ["O", "1a", 0.9125, 0.5119, 0.8295]], "relaxed_in": "r²SCAN+U (U = 2.4 eV on Ni)", "starting_structure": "a calculated one from the Alexandria database"}, "values": {"largest_longitudinal_e_C_per_m2": 1.6, "largest_longitudinal_d_pC_per_N": 13.9, "largest_shear_d_pC_per_N": 26.7, "size_of_hydrostatic_d_pC_per_N": 3.5, "largest_longitudinal_g_mV_m_per_N": 94.8, "largest_thickness_coupling_k2_percent": 7.3, "largest_shear_thickness_coupling_k2_percent": 20.4, "largest_clamped_film_e31f_C_per_m2": 2.04, "largest_harvesting_figure_GPa": 31.5, "e_C_per_m2": {"e11": 0.24, "e12": 0.04, "e13": -0.03, "e14": 0.0, "e15": -0.97, "e16": 0.5, "e21": 0.54, "e22": -0.97, "e23": -0.07, "e24": -0.32, "e25": -0.4, "e26": 0.63, "e31": -0.77, "e32": -0.76, "e33": -0.41, "e34": -0.21, "e35": -0.03, "e36": 0.0}, "d_pC_per_N": {"d11": 1.6, "d12": -0.7, "d13": -0.6, "d14": 0.7, "d15": -23.1, "d16": 9.7, "d21": 4.7, "d22": -5.7, "d23": -0.1, "d24": -6.2, "d25": -11.6, "d26": 9.0, "d31": -1.3, "d32": -1.8, "d33": -0.3, "d34": -3.5, "d35": -0.6, "d36": -0.1}}, "ground_state": {"method": "r²SCAN+U", "program": "dft", "energy_above_hull_meV_per_atom": 43, "magnetic_order": "antiferromagnetic"}, "notes_on_the_results": {"notes": ["Elastic constants, with the atoms free and no field: C₁₁ = 335, C₁₂ = 154, C₁₃ = 118, C₂₂ = 321, C₂₃ = 112, C₃₃ = 290, C₄₄ = 61.7, C₅₅ = 50.1 and C₆₆ = 97.4 GPa, among others.", "The longitudinal e is largest in size along (x, y, z) = (−0.78, −0.42, 0.45), at −1.60 C/m². Of that, −0.36 comes from the electrons with the atoms held, and −1.24 from the atoms' shifts.", "A plate's most nearly longitudinal thickness vibration has a coupling k² of up to 7.3%, with the plate's normal along (x, y, z) = (−0.76, −0.38, 0.53). Along it, the static permittivity with the cell held is 13.2, and the stiffness against stretching is 266 GPa. A shear thickness vibration's k² is up to 20.4%, with the normal along (x, y, z) = (0.99, 0.10, 0.07). Its motion is along (x, y, z) = (−0.03, −0.28, 0.96), with an e of 1.12 C/m² in size and a stiffness at zero field of 44.7 GPa. The static permittivity along that normal is 12.4.", "In a film that its substrate holds in the plane, the transverse coefficient e₃₁,f, which is the charge on its faces for a stretch in the plane, is up to 2.04 C/m² in size, with the film's normal along (x, y, z) = (0.81, 0.56, −0.14). With that normal, e₃₁,f is −2.04 C/m² for a stretch along (x, y, z) = (−0.56, 0.70, −0.45), against −0.78 for one across that. Of the −2.04, −0.48 comes from the electrons with the atoms held, and −1.56 from the atoms' shifts. The harvesting figure e₃₁,f²/ε is up to 31.5 GPa, with the normal along (x, y, z) = (0.81, 0.55, −0.18), where the film's relative permittivity is 14.9.", "In size, the largest longitudinal d is 13.9 pC/N, along (x, y, z) = (−0.79, −0.42, 0.44). The largest voltage coefficient g of a plate with electrodes on its faces, which is d over the free crystal's permittivity, both along its normal, is 94.8 mV m/N, along (x, y, z) = (−0.79, −0.38, 0.48). The largest shear coefficient of any cut is 26.7 pC/N in size, with the field along (x, y, z) = (0.97, 0.23, 0.10), and the shear in a plane that contains the field. The hydrostatic coefficient, which is the polarisation that an equal pressure on all sides gives, is 3.5 pC/N in size.", "For comparison, the crystal was relaxed again and calculated wholly in PBEsol, with a U of 6.2 eV on Ni. Its volume there is 0.6% larger. Its gap on the k-mesh is then 0.51 eV. That gives a largest longitudinal e of 1.71 C/m² and d of 16.1 pC/N. That relaxation, and any run in PBEsol with phonons or Berry phases, count in this record's times, but not in its values."]}, "run_times": {"this_property": ["r²SCAN+U finite-difference Γ-point phonons with their ground state (20 atoms, 200 k-points, spin-polarised): 21 min on 16 vCPUs (AMD EPYC).", "r²SCAN+U single point with Berry-phase polarisation, 74 runs (20 atoms, spin-polarised): from 30 s to 2.9 min (both of those: 280 k-points) on 16 vCPUs, summing to 99 min.", "HSE06 single point (20 atoms, 48 k-points, spin-polarised): 17 min on 16 vCPUs (Intel Xeon).", "HSE06 DFPT permittivity and Born charges with their ground state (20 atoms, 48 k-points, further k-points of its own for the field's response, spin-polarised): 13 min on 32 vCPUs (Intel Xeon).", "PBEsol+U single point, 4 runs (20 atoms, spin-polarised): from 17 s to 21 s (both of those: 60 k-points) on 4 vCPUs, summing to 76 s.", "PBEsol+U single point, 2 runs (20 atoms, spin-polarised): 17 s (192 k-points) and 42 s (200 k-points) on 16 vCPUs.", "PBEsol+U search for the lowest filling of the orbitals, 2 runs (20 atoms, 18 k-points, spin-polarised, light settings): 12 to 23 s each on 4 vCPUs.", "PBEsol+U relaxation (20 atoms, 96 k-points, spin-polarised, 7 steps): 24 s on 16 vCPUs (AMD EPYC).", "PBEsol+U single point with band energies, 2 runs (20 atoms, 200 k-points, spin-polarised): 37 s (bands at 40 k-points) and 42 s (bands at 336 k-points) on 16 vCPUs.", "PBEsol+U DFPT Γ-point phonons, permittivity and Born charges with their ground state (20 atoms, 200 k-points, further k-points of its own for the field's response, spin-polarised): 11 min on 16 vCPUs (Intel Xeon).", "PBEsol+U single point with Berry-phase polarisation, 13 runs (20 atoms, 486 k-points, spin-polarised): 36 s to 2.4 min each on 16 vCPUs, summing to 16 min.", "Together these used 52 vCPU-hours."]}}